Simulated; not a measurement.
{"formula": "Na4CoO4", "space_group": "P-1", "property": "surface energy and band edges", "of": {"face": "(1 0 1)", "termination": "Na, with NaO at 0.37 Å beneath it as cut"}, "method": {"name": "r²SCAN+U (U = 2.3 eV on Co) on a slab, with HSE06 for the band edges that are marked so", "program": "dft", "known_error": "Magnets with a gap are untested, and on ten faces of other crystals ionisation energies were on average 0.8 eV too low in r²SCAN and 0.4 eV off in HSE06, and up to 1.7 and 1.1 too low. No slab in those tests had a U."}, "notes": ["The slab was started in the crystal's magnetic order, and no other was tried at the face.", "The moments are sizes, for each element's outermost atoms, however deep those lie. Each is within a sphere whose radius is about 0.4 of its atom's shortest bond, so a change in that bond at the face changes the value by that alone.", "The cut breaks 22.3 Na–O (2.31 to 3.00 Å) bonds per nm², for the two new faces together.", "With a U, the d or f electrons at a face may have several states, and no other was sought.", "The slab is bare and stoichiometric. A learned potential (PET-OMat) chose its cut and starting positions, from which r²SCAN+U relaxed it, with its middle held. A reconstruction may have been missed.", "The remaining notes are on the crystal's structure and ground state.", "In our tests on oxides, the gap in r²SCAN with a U missed measured ones by 0.5 eV on average, and was about as often too wide as too narrow.", "r²SCAN+U can choose the wrong magnetic order, or give one to a crystal that really has none."], "values": {"surface_energy_J_per_m2": 0.56, "ionisation_energy_eV": 4.06, "electron_affinity_eV": 2.11, "ionisation_energy_hse06_eV": 4.89, "electron_affinity_hse06_eV": 1.64, "gap_at_face_eV": 1.95, "tensile_surface_stress_averaged_over_directions_N_per_m": 0.3, "outer_atoms_move_out_from_slab_middle_A": {"Na": -0.14}, "moment_within_spheres_of_topmost_atoms_μB": {"O": 0.39, "Co": 2.99}, "their_moment_within_spheres_in_the_crystal_μB": {"O": 0.36, "Co": 2.99}}, "structure": {"cell": {"a": 5.656, "b": 5.673, "c": 8.595, "alpha": 71.4, "beta": 80.84, "gamma": 68.28}, "sites": [["Na", "2i", 0.2318, 0.4789, 0.0698], ["Na", "2i", 0.2488, 0.2382, 0.4863], ["Na", "2i", 0.244, 0.6002, 0.6802], ["Na", "2i", 0.2582, 0.0516, 0.8971], ["Co", "2i", 0.2199, 0.843, 0.2543], ["O", "2i", 0.0223, 0.1664, 0.1386], ["O", "2i", 0.0265, 0.6337, 0.3041], ["O", "2i", 0.3539, 0.8458, 0.4279], ["O", "2i", 0.4757, 0.7061, 0.1174]], "relaxed_in": "r²SCAN+U (U = 2.3 eV on Co)", "starting_structure": "a calculated one from the Open Quantum Materials Database", "slab": {"atoms": 180, "thickness_A": 22.5, "surface_cell": {"a": 10.73, "b": 11.35, "gamma": 62.1}}}, "ground_state": {"method": "r²SCAN+U", "program": "dft", "energy_above_hull_meV_per_atom": 0, "magnetic_order": "antiferromagnetic"}, "run_times": {"this_property": ["The learned potential PET-OMat, first guess at the structure, which DFT may not use (36 atoms): 8 s on 4 vCPUs (Intel Xeon).", "The learned potential PET-OMat, screening and relaxations of candidate slabs, 6 runs: from 10 s (at most 96 atoms) to 9.3 min (at most 200 atoms, 12 faces) on 16 vCPUs, summing to 20 min.", "r²SCAN+U relaxation in a fixed cell, 8 runs (4 k-points, spin-polarised, cell with vacuum): from 67 s (108 atoms, 4 steps) to 4.8 min (180 atoms, 5 steps) on 16 vCPUs (AMD EPYC), summing to 22 min.", "r²SCAN+U single point, 15 runs (spin-polarised): from 20 s (36 atoms, 24 k-points) to 4.8 min (180 atoms, 6 k-points, cell with vacuum) on 16 vCPUs (AMD EPYC), summing to 27 min.", "r²SCAN+U single point with band energies, 5 runs (spin-polarised): from 16 s (36 atoms, 20 k-points, bands at 1 k-point) to 8.3 min (180 atoms, 6 k-points, bands at 14 k-points, cell with vacuum) on 16 vCPUs (AMD EPYC), summing to 28 min.", "HSE06 single point with band energies (36 atoms, 20 k-points, bands at 2 k-points, spin-polarised): 56 s on 32 vCPUs (AMD EPYC).", "HSE06 single point, 4 runs (108 atoms, 4 k-points, spin-polarised, cell with vacuum): 9.7 to 12 min each on 16 vCPUs (AMD EPYC), summing to 42 min.", "Together these used 38 vCPU-hours.", "These runs were for 4 cuts of its faces together."]}}